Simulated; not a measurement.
{"formula": "Zr4InGaN2", "space_group": "P-6m2", "property": "orbital make-up of the electronic states", "method": {"name": "r²SCAN, with Löwdin's projections of the states", "program": "our DFT code", "known_error": "In our tests on 61 crystals, our DFT code and VASP agreed within 0.05 eV on a centre and 1 point on a share nine times in ten, but another choice of orbitals often changes a share by 10 to 60% of itself, and typically moves a centre by 0.1 eV, or by 0.3 for an early metal's d and 0.7 for a metal's p."}, "notes": ["Our DFT code projects the states on free atoms' orbitals, made orthogonal by Löwdin's method, and our own script averages over energy, so counts and shares are approximate.", "A shell's centre is the mean energy of the middle 80% of its filled states, over all its element's atoms, and its marks are the means around their 10% and 90% points. Its count includes its share of the bonds, so a formally empty shell has one too.", "What a shell has below the lowest energy that is counted, as in the 2s bands of N, O and F, is left out, so its count can be short.", "Energies are from the Fermi level, and states are counted down to −12 eV, or −17 for In 5s and Ga 4s. A shell may have gaps between its marks, so its centre is a mean and needn't be a level. Weight in a distant band can pull a mark far out, and the centre too.", "Densities of states are of both spins, and are converged to about 5%, except beside narrow peaks and in dips. Those at the Fermi level are averaged over about 0.1 eV, so beside a steep edge they take in its tail.", "The rest of the states lies in shells that aren't named, such as most elements' outer s, or in no orbital, as between the atoms. Most metals' empty p shells aren't projected on, so their neighbours' counts and shares take in part of that weight.", "These states are calculated without spin–orbit coupling, which would split In 5p."], "values": {"filled_shells": {"Zr 4d": {"electrons_per_atom": 2.8, "centre_eV": -2.81, "lower_mark_eV": -6.0, "upper_mark_eV": -0.5}, "In 5s": {"electrons_per_atom": 1.1, "centre_eV": -5.69, "lower_mark_eV": -8.3, "upper_mark_eV": -2.6}, "In 5p": {"electrons_per_atom": 2.2, "centre_eV": -2.76, "lower_mark_eV": -6.7, "upper_mark_eV": -1.1}, "Ga 4s": {"electrons_per_atom": 1.2, "centre_eV": -6.22, "lower_mark_eV": -8.3, "upper_mark_eV": -3.7}, "Ga 4p": {"electrons_per_atom": 2.2, "centre_eV": -2.39, "lower_mark_eV": -6.4, "upper_mark_eV": -1.0}, "N 2p": {"electrons_per_atom": 4.0, "centre_eV": -5.37, "lower_mark_eV": -6.2, "upper_mark_eV": -4.4}}, "states_at_the_fermi_level_per_eV_per_atom": 0.29, "mean_states_per_eV_per_atom_in_ranges_from_the_fermi_level": {"−1.5 to 0 eV": 0.42, "−0.3 to 0 eV": 0.34, "0 to 0.3 eV": 0.36, "0 to 1.5 eV": 0.48}, "shares_at_the_fermi_level_percent": {"Zr 4d": 77, "Ga 4p": 9, "In 5p": 4, "N 2p": 4, "the rest": 5}, "states_at_the_fermi_level_per_eV_per_atom_of_its_element": {"Zr 4d": 0.44, "In 5s": 0.008, "In 5p": 0.1, "Ga 4s": 0.01, "Ga 4p": 0.2, "N 2p": 0.045}}, "structure": {"cell": {"a": 3.28, "c": 14.408}, "sites": [["Zr", "2g", 0, 0, 0.3469], ["Zr", "2h", "1/3", "2/3", 0.1722], ["In", "1a", 0, 0, 0], ["Ga", "1d", "1/3", "2/3", 0.5], ["N", "2i", "2/3", "1/3", 0.2593]], "relaxed_in": "r²SCAN", "starting_structure": "a calculated one from the Open Quantum Materials Database"}, "ground_state": {"method": "r²SCAN", "program": "our DFT code", "energy_above_hull_meV_per_atom": 36, "magnetic_order": "none"}, "notes_on_the_results": {"notes": ["Within 1.5 eV of the Fermi level the density of states, per eV and atom and averaged over about 0.1 eV, is highest (0.85) at −1.45 eV. It stays above half of that from −2.53 to −1.02 eV, which reaches beyond those 1.5 eV. Within 1.5 eV of the Fermi level it is lowest (0.24) at −0.70 eV."]}, "run_times": {"this_property": ["Our DFT code, r²SCAN single point with density of states (8 atoms, 432 k-points, 2,645-point k-mesh for the density of states): 45 s on 4 vCPUs (AMD EPYC)."]}}